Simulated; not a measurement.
{"formula": "MgBr2", "space_group": "R-3m", "property": "spin–orbit splittings at the band edges", "method": {"name": "r²SCAN with spin–orbit coupling", "program": "dft", "known_error": "In our tests on 11 semiconductors with no atom heavier than tellurium, r²SCAN's split-off energies were typically 5% under the measured ones (in Carrier and Wei, arXiv:cond-mat/0403409), while its gaps are usually too narrow, and its spin splittings have had only one test against measurement (Sakano et al., arXiv:1205.3005)."}, "notes": ["The bands, and so the gap, were made self-consistent with spin–orbit coupling, with no atom moved.", "The crystal has an inversion, which with time reversal keeps every level twofold, so no band's spins are split.", "The remaining notes are on the crystal's structure and ground state.", "The gap of a halide in r²SCAN+rVV10 is typically 25 to 35% too narrow, by our tests."], "structure": {"cell": {"a": 3.829, "c": 18.839}, "sites": [["Mg", "3a", 0, 0, 0], ["Br", "6c", 0, 0, 0.2538]], "relaxed_in": "r²SCAN+rVV10", "starting_structure": "a calculated one from the Alexandria database"}, "values": {"r²SCAN_gap_without_the_coupling_eV": 5.22, "r²SCAN_gap_with_the_coupling_eV": 5.09, "valence_top_at": "Γ", "conduction_bottom_at": "Γ", "valence_split_off_energy_eV": 0.55, "valence_spin_splitting_meV": 0, "valence_spin_splitting_coefficient_α_eV_Å": 0, "conduction_spin_splitting_meV": 0, "conduction_spin_splitting_coefficient_α_eV_Å": 0}, "measured": ["Measured on MgBr2 (P-3m1): band gap 8.2 eV."], "ground_state": {"method": "r²SCAN+rVV10", "program": "dft", "energy_above_hull_meV_per_atom": 0, "magnetic_order": "none"}, "notes_on_the_results": {"notes": ["Without the coupling, the valence edge at Γ has three levels within 161 meV. With it, the second pair of levels there lies 118 meV lower than the first, and the third 570 meV lower. By its spin, the third is taken as part of the next level, which without the coupling is twofold and lies 602 meV from the edge. The fourth pair lies 620 meV lower than the first. With the first two, it fits one threefold level which the crystal field has split, with a split-off energy of 547 meV, though the levels' orbitals weren't examined.", "Without the coupling, the conduction edge isn't a threefold level that lies clear of the other bands, so it gets no split-off energy."]}, "run_times": {"this_property": ["r²SCAN single point, 2 runs (3 atoms): 4 s (108 k-points) and 5 s (500 k-points) on 4 vCPUs (Intel Xeon).", "r²SCAN single point with band energies, 2 runs (3 atoms, 108 k-points): 4 s (bands at 3 k-points) and 5 s (bands at 98 k-points) on 4 vCPUs (Intel Xeon).", "r²SCAN+SOC single point with band energies (3 atoms, 108 k-points, with a search for the band edges over many further k-points): 7 s on 4 vCPUs (Intel Xeon).", "Together these used 1.7 vCPU-minutes."]}}